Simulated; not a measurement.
{"formula": "Sr3Sc2O6", "space_group": "I4/mmm", "property": "point defect", "of": {"defect": "Sr on Sc's site"}, "method": {"name": "HSE06 supercell at one k-point, with the atoms held where r²SCAN left them after a search in PBEsol, and corrected for its size", "program": "VASP 6.6.1, with our DFT code for the band gap and the permittivities, and pydefect 0.10.1 for the correction", "known_error": "This sort of defect wasn't checked systematically, but donors' levels deeper than 0.1 eV were 0.3 eV from measured ones on average, and anion vacancies' 0.5 eV; it binds localised holes less deeply than our study in r²SCAN, by up to 2 eV in the widest gaps."}, "notes": ["Charges from +1 to −1 were calculated, in a supercell of 99 atoms whose images lie 12.2 Å apart. There, at one mean-value k-point, away from Γ, VASP relaxed ten defect structures with PBEsol, and then, with r²SCAN, the best at each charge that the defect held. A relaxation stops, often at its first step in the second functional, once it is predicted to gain under 4 meV more in the first or 8 meV in the second, and that gain is counted. One that runs out of steps may have up to 50 meV left. The size correction (after Kumagai and Oba) uses a static permittivity of 14 to 30 by axis.", "This Sr has no valence electron left to give once the defect's charge is −1, so at +1 the further holes are on the host's atoms. Only the nearest neighbours are listed, so longer bonds may be left out.", "The remaining notes are on the crystal's structure and ground state.", "The gap in r²SCAN is typically 20 to 30% too narrow, by our tests."], "caution": "Some of these results are doubtful; see the notes after them.", "structure": {"cell": {"a": 4.056, "c": 20.066}, "sites": [["Sr", "2a", 0, 0, 0], ["Sr", "4e", 0, 0, 0.1811], ["Sc", "4e", 0, 0, 0.3986], ["O", "4e", 0, 0, 0.3013], ["O", "8g", 0, 0.5, 0.0826]], "relaxed_in": "r²SCAN", "starting_structure": "a calculated one, made by putting other elements into a structure from the Materials Project or the Crystallography Open Database and relaxing it with the learned potential PET-OMat"}, "values": {"host_band_gap_eV": 4.04, "stable_charges": null, "transition_levels": [{"charges": "+1/-1", "above_valence_band_eV": null, "below_conduction_band_eV": null}]}, "ground_state": {"method": "r²SCAN", "program": "our DFT code", "energy_above_hull_meV_per_atom": 35, "magnetic_order": "none"}, "notes_on_the_results": {"notes": ["VASP then ran HSE06 on three of the defect's structures and on the perfect cell, with the atoms held. Those are the states that were stable in r²SCAN or might become so, and the hybrid hasn't tested any other charge. The valence-band top is the perfect cell's highest level, moved by r²SCAN's step from its k-point to the true top, and the gap of 4.0 eV is HSE06's by our DFT code.", "As the Fermi level rises through the gap, the defect's charge seems to go from +1 to −1. (+1/−1) isn't settled: at a charge of 0, the study in r²SCAN, with self-interaction taken out, traps its hole, and the hybrid binds it less than that study does, and by under 0.6 eV if at all, on a structure from that study. Whatever that state's energy, the charges +1 and −1 cross 0.79 eV above the valence-band top and 3.25 eV below the conduction-band bottom, so the acceptor level is at least that deep. The charge of +1 may not be stable at all, since the state at a charge of 0 may lie lower.", "Counting from the valence-band top, the study from r²SCAN's energies, in the same gap, has (+1/0) at 0.65 eV; (0/−1) at 0.84 eV. That study's energy at a charge of 0 isn't plain r²SCAN's, whose self-interaction tends to spread a carrier. The trapped hole's energy is taken from its orbital, as calculated in the same structure without that carrier.", "At a charge of −1, it has 5 O at 2.31 to 2.40 Å, where Sc had 5 O at 1.95 to 2.06 Å, and one O atom has moved 1.2 Å off its site. At a charge of +1, it has 5 O at 2.32 to 2.55 Å, where Sc had 5 O at 1.95 to 2.06 Å, and lies 0.6 Å off the site, and one O atom has moved 1.3 Å off its site, and two O have formed a bond of 1.51 Å.", "At a charge of +1, HSE06 leaves a force of 0.8 eV/Å, net of any in the perfect cell, on an atom, so that state might gain up to some tenths of an eV by relaxing. With self-interaction taken out, the study in r²SCAN traps a hole 0.84 eV from the valence-band top, at a charge of 0. Methods can differ by half an eV or more on such a carrier, even on one structure.", "These further numbers aren't settled. A state at a charge of 0 isn't counted, since a carrier is bound less than in r²SCAN with its self-interaction taken out. If it is counted, then by HSE06's own states, at +1, 0 and −1, the metastable (0/−1) lies 0.42 eV above the valence-band top.", "HSE06 often makes so wide a gap too narrow, by a few tenths of an eV or, in the widest, by over 2 eV, so levels may lie further from one edge or both than is given, and one just inside the true gap may be missed."]}, "run_times": {"this_property": ["Our DFT code, r²SCAN single point (11 atoms, 64 k-points): 7 s on 4 vCPUs (AMD EPYC).", "Our DFT code, HSE06 single point with band energies (11 atoms, 49 k-points, bands at 2 k-points): 30 s on 16 vCPUs (AMD EPYC).", "Our DFT code, r²SCAN single point with band energies (11 atoms, 147 k-points, bands at 4 k-points): 10 s on 4 vCPUs (AMD EPYC).", "Our DFT code, r²SCAN DFPT Γ-point phonons, permittivity and Born charges with their ground state (11 atoms, 64 k-points, further k-points of its own for the field's response): 15 s on 16 vCPUs (AMD EPYC).", "pydefect, finite-size charge corrections, 19 runs: 2 to 4 s each on 4 vCPUs, summing to 44 s.", "Its runs, timed or not, include those on the perfect crystal, and the semilocal search for the defect's structures."]}}